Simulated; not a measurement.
{"formula": "CuInO2", "space_group": "R-3m", "property": "relaxed structure and ground state", "method": {"name": "PBE0", "program": "dft", "in_general": "The crystal is relaxed with density functional theory in a plane-wave PAW code, using PBE0, a hybrid functional with a quarter of exact exchange, with spin. DFT starts from a learned potential's guess (PET-MAD or PET-OMat) where that lies near the starting structure, and from the starting structure too where the guess goes far. A few collinear magnetic orders are tried wherever a moment survives, and the relaxation keeps the starting symmetry unless such an order lowers it. All this is at 0 K, for perfectly ordered crystals, without zero-point energy, spin–orbit coupling, a Hubbard U or long-range dispersion forces. Here r²SCAN relaxes each crystal first and searches its magnetic orders. PBE0 then relaxes it again on a coarser k-mesh, and its energy is corrected to the usual mesh by the change that r²SCAN shows between the two. In HSE06, where we tested it, that leaves an error of about 2 meV per atom in an insulator, and up to 20 in a metal. Where both functionals give a crystal no moments and a gap of over 0.15 eV, and r²SCAN shows that the coarser mesh displaces its structure, that is corrected in the same way."}, "values": {"volume_Å3_per_atom": 13.7, "density_g_per_cm3": 6.37, "formation_energy_eV_per_atom": -1.236, "band_gap_eV": 2.44, "least_direct_gap_eV": 3.4, "magnetic_order": "none"}, "structure": {"cell": {"a": 3.309, "c": 17.334}, "sites": [["Cu", "3a", 0, 0, 0], ["In", "3b", 0, 0, 0.5], ["O", "6c", 0, 0, 0.106]], "relaxed_in": "PBE0", "starting_structure": "a measured one from the Crystallography Open Database", "before_relaxation": {"space_group": "R-3m", "cell": {"a": 3.292, "c": 17.388}, "sites": [["Cu", "3a", 0, 0, 0], ["In", "3b", 0, 0, 0.5], ["O", "6c", 0, 0, 0.1061]]}}, "measured": ["Measured at an unlisted temperature: a = 3.292 Å and c = 17.388 Å (Shimode et al., Journal of Solid State Chemistry 151, 16, 2000; COD 1521924). The relaxed volume is 0.7% larger. In the measured cell, the relaxed fractional coordinates put every atom within 0.01 Å of its measured place."], "notes_on_the_results": {"notes": ["Relaxed CuInO₂: space group R-3m, 4 atoms in the primitive cell, 13.70 Å³ per atom, 6.37 g/cm³", "Neighbours: Cu has 2 O at 1.84 Å (180° apart). In has 6 O at 2.18 Å [InO₆ octahedron, angles 81 to 99°]. O has 1 Cu at 1.84 Å and 3 In at 2.18 Å. The shortest Cu–Cu distance is 3.31 Å, In–In 3.31 Å and Cu–In 3.46 Å.", "Formation energy: −1.236 eV per atom, from fcc Cu (space group Fm-3m), tetragonal In (space group I4/mmm) and O₂ molecules.", "Magnetism: no moments. No lower state with moments came from a search in r²SCAN, or from a start with high spins in PBE0.", "r²SCAN had relaxed the crystal to 13.67 Å³ per atom.", "Band gap (PBE0): 2.44 eV, indirect, from a point near k = (0.28, 0.37, 0.87) to Γ. The least direct gap is 3.40 eV, at Γ. On this structure r²SCAN's gap is 0.70 eV, and its least direct gap is 1.20 eV. Here k is in the reciprocal axes of the conventional cell."]}, "run_times": {"this_calculation": ["r²SCAN single point, 6 runs: from 2 s (4 atoms, 256 k-points, light settings) to 12 s (8 atoms, 128 k-points, spin-polarised, light settings) on 4 vCPUs, summing to 36 s.", "r²SCAN relaxation (4 atoms, 432 k-points, 5 steps): 41 s on 4 vCPUs (Intel Xeon).", "PBE0 single point, 5 runs (4 atoms): from 6 s (256 k-points) to 52 s (196 k-points, spin-polarised) on 16 vCPUs (AMD EPYC), summing to 1.9 min.", "PBEsol+U single point (4 atoms, 49 k-points, spin-polarised): 5 s on 4 vCPUs (Intel Xeon).", "PBE0 relaxation (4 atoms, 196 k-points, 5 steps): 78 s on 16 vCPUs (Intel Xeon).", "r²SCAN single point with band energies, 2 runs (4 atoms, 500 k-points): 4 s (bands at 27 k-points) and 9 s (bands at 214 k-points) on 4 vCPUs (Intel Xeon).", "PBE0 single point with band energies (4 atoms, 256 k-points, bands at 2 k-points): 34 s on 16 vCPUs (Intel Xeon).", "Together these used 67 vCPU-minutes."]}}